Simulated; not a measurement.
{"reaction": "[Ga(H₂O)₆]³⁺ + C₂H₃O₃⁻ ⇌ [Ga(C₂H₃O₃)(H₂O)₄]²⁺ + 2 H₂O", "what": "Binding of C₂H₃O₃⁻, to give Ga(III) with 1 × glycolate, at a net charge of +2", "ligand": {"name": "glycolate", "as_a_neutral_molecule": "C₂H₄O₃", "SMILES_without_its_movable_protons,_and_with_its_donors_numbered": "[O-:1]CC([O-:2])=[O:3]"}, "about": "An equilibrium in water at 25 °C and infinite dilution, of the sort that decides what wet etches, cleans and polishes dissolve and keep in solution. A complex here has one central atom, and is given in its lowest form found, with whatever number of bound waters that has. Ions and ligands are crossed to fill series, so many of these species would really precipitate, polymerise or react further, or form too slowly to be seen, and none of that is considered.", "series": ["Binding of C₂H₃O₃⁻, to give M(III) with 1 × glycolate, at a net charge of +2", "Binding of L, with a charge of −1, to give Ga(III) with 1 × L, at a net charge of +2", "Binding of C₂H₃O₃⁻, to give Ga(III) with n × glycolate, at a net charge of +3 − n"], "method": {"solvent": "There are two models of the water, both inside a continuum. The fuller one gives each solute 12 explicit outer waters, beyond any that are bound to its centre. The other has no outer waters. The continuum has no hydrogen bonds, and hydrates small or highly charged ions too weakly, so without outer waters a reaction that neutralises charge is often too favourable by many powers of ten.", "structures": "The learned potential OrbMol-v2, with a cheap continuum and corrections from DFT, searched the number of bound waters, the donors, the protons' places, the shape and the conformation. The lowest forms were then relaxed in B3LYP-D4 by PySCF, in C-PCM water with SMD's radii, with def2-SVP on H to F, def2-TZVP on heavier atoms (less the main groups' f functions), and diffuse functions on N, chalcogens and halogens. They were ranked by their free energy in ωB97M-V, the main method, less 8 kJ/mol for each bound water, which is our estimate of its gain from outer waters. The lowest was given outer waters, as were any close second and any likely form with one or two more bound waters, which may last only among outer ones. The lowest of those was then taken, by that method and the potential's vibrations, or by DFT's own where those were in doubt. It's used in every method. The model with no outer waters uses the form from which that cluster was begun, which needn't be its own lowest. Except under its clusters, a species is described below as it is with no outer waters.", "outer_waters": "The learned potential searched about 250 arrangements of the outer waters on that form, and B3LYP-D4 relaxed the whole of the likeliest cluster in which the solute keeps its protons and ligands. Its vibrations are from one-sided differences of DFT's forces, less the potential's estimate of their anharmonic error. A solute X has the chemical potential of X(H₂O)₁₂, less that of (H₂O)₁₂ at a twelfth of the liquid's concentration. One minimum so stands for the liquid's many arrangements. Bound waters may come off as it relaxes, which leaves more than 12 outer ones, and those further ones are subtracted at water's own chemical potential. The solute's conformation isn't searched again among the waters, so it may keep an inner hydrogen bond that they would really open. A free ligand, or an ion with only water's ligands, usually has the mean of two or three independent searches. Any CCSD(T) value with outer waters is ωB97M-V's, plus what CCSD(T) changes in the reaction without them, in which each proton is for this counted as H₃O⁺ less H₂O. There is none if a species has another form among the waters.", "free_energies": "All methods share the terms for nuclear motion: a rigid rotor with B3LYP-D4's unscaled harmonic vibrations, from differences of its forces, with Grimme's free-rotor entropy for modes under about 100 cm⁻¹. Small imaginary wavenumbers, which waters' nearly free turns often give, count as real. The terms include the spin's multiplicity and the symmetry number, which for a complex and its clusters is that of its donors on the nearest ideal polyhedron, halved if it's chiral and its ligand isn't. A linear complex has the whole molecule's, if that is larger. Other forms, conformers and orbital degeneracy aren't counted. Solutes are at 1 mol/L, and water is the pure liquid.", "energies": "Final energies are single points by PySCF, in the def2-TZVPD basis with density fitting, in SMD's continuum of water at 25 °C, with SMD18's radii for Br and I and at least 2 Å for each metal. Elements past Kr have def2's scalar-relativistic core potentials, and there is no other relativity, no spin–orbit coupling and no counterpoise correction. The second continuum is C-PCM, with 1.2 times the van der Waals radii (1.32 Å for H, and at least 2.4 Å for metals) and no surface tensions. The values in a vacuum are on the same structures. There most ions with two or more negative charges don't bind their last electrons, which only the basis holds in. CCSD(T) is a composite estimate of its basis limit in a vacuum, with ωB97M-V's solvation energy added: Hartree–Fock in quadruple zeta, MP2's correlation extrapolated from triple and quadruple zeta (both by PySCF), and Psi4's DLPNO-CCSD(T) less its local MP2 in triple zeta, with its normal cut-offs, but for a tight one on pairs and looser ones on triples. The bases are jun-cc-pV(n+d)Z for H, B to F and Al to Cl, cc-pwCVnZ for the d block, and aug-cc-pwCVnZ less its highest diffuse shell for the heavier p block, with core potentials from Cu on. The d block's outer cores and the heavier p block's d shells are correlated, and other cores are frozen. On 14 small reactions of ours, the local approximation was 0.014 eV (0.6% of their mean size) from canonical CCSD(T) on average, and at most 0.04 eV (3%), and bound every complex a little too weakly.", "water": "With outer waters, a water molecule's chemical potential is the step from (H₂O)₁₂ to (H₂O)₁₃, by the means of about 16 searches of each. Without them, it's that of one molecule in the continuum, at 55.34 mol/L.", "properties": "Charges, spins and Wiberg's bond orders are of ωB97M-V's orbitals in SMD, in intrinsic atomic orbitals that are built on the free atoms' Hartree–Fock orbitals. The frontier levels are that calculation's too, where the lowest empty one is often a diffuse state, and the dipole is about the centre of mass.", "tests": "Of 464 species that were searched again with twice the starts, 13 came out over 14 kJ/mol lower with outer waters, which is 2.5 powers of ten in a constant, and 13 as much higher. The largest fall was 25 kJ/mol. Of 925 searches of outer waters on ions that had several, 1 ended over 25 kJ/mol above their middle one, or the lower of two. Such a stray is left out, but wouldn't be noticed in a complex with a ligand, which nearly always has only one. In 189 reactions with no outer waters, ωB97M-V/def2-QZVPPD was 2.9 kJ/mol from the main method on average (4.2% of their free energies' mean size). In 189 reactions with no outer waters, ωB97M-V by Psi4 was 0.9 kJ/mol from the main method on average (1.3% of their free energies' mean size).", "runs": "The runs below include those on rival forms, whose warnings needn't apply to the forms that are used."}, "results": [{"model": "with 12 outer waters", "equation": "[Ga(H₂O)₆]³⁺ + C₂H₃O₃⁻ ⇌ [Ga(C₂H₃O₃)(H₂O)₄]²⁺ + 2 H₂O", "known_error": "Against 553 binding constants that were measured, or follow from measured constants, ωB97M-V's values with 12 outer waters were 2.5 powers of ten off on average (50% of their mean size), with a mean error of +1.8. The other methods' average misses were: PBE0-D3(BJ) 3.3, r²SCAN-D4 2.9, CCSD(T) 2.5 (on 131). Between like-charged cases that differ only in the ion or the ligand, the 2741 changes were off by 67% of their measured mean size, and 92% of the 1754 of a power of ten or more had the right sign. Within one oxidation state, the 2708 changes were off by 67% of their measured mean size, and 92% of the 1736 of a power of ten or more had the right sign. The check of ωB97M-V, whose marks were 2 powers of ten, 50% and 85%, was missed. For the 172 with a ligand that we class, like this one, as binding by two donors, the mean error was +2.3, with a standard deviation of 1.8. For the 51 with this case's charges, the mean error was +0.3, with a standard deviation of 2.1. For the 7 with this ion, the mean error was +3.3, with a standard deviation of 3.2. For the 6 with this ligand, the mean error was +3.6, with a standard deviation of 1.6.", "scatter": "Independent searches of one solute's outer waters scatter by about 6 kJ/mol, which here is a standard deviation of about 1.3 in the value.", "log₁₀ K of binding": {"ωB97M-V": 7.7, "PBE0-D3(BJ)": 9.2, "r²SCAN-D4": 8.3, "CCSD(T)": 9.9}, "agreement": "The 4 methods agree in sign, and span 2.2, or 29% of ωB97M-V's value. They share the structures and the model of the water, whose errors aren't in that spread."}, {"model": "with no outer waters", "equation": "[Ga(H₂O)₆]³⁺ + C₂H₃O₃⁻ ⇌ [Ga(C₂H₃O₃)(H₂O)₄]²⁺ + 2 H₂O", "known_error": "Against 553 binding constants that were measured, or follow from measured constants, ωB97M-V's values with no outer waters were 9.3 powers of ten off on average (185% of their mean size), with a mean error of +9.3. The other methods' average misses were: PBE0-D3(BJ) 10.0, r²SCAN-D4 10.1, LC-ωPBE-D3(BJ) 10.4, CCSD(T) 9.1 (on 188). Between like-charged cases that differ only in the ion or the ligand, the 2741 changes were off by 121% of their measured mean size, and 93% of the 1754 of a power of ten or more had the right sign. Within one oxidation state, the 2708 changes were off by 120% of their measured mean size, and 93% of the 1736 of a power of ten or more had the right sign. The check of ωB97M-V, whose marks were 2 powers of ten, 50% and 85%, was missed. For the 172 with a ligand that we class, like this one, as binding by two donors, the mean error was +9.8, with a standard deviation of 4.6. For the 51 with this case's charges, the mean error was +10.5, with a standard deviation of 5.4. For the 7 with this ion, the mean error was +16.2, with a standard deviation of 8.6. For the 6 with this ligand, the mean error was +5.4, with a standard deviation of 1.6.", "log₁₀ K of binding": {"ωB97M-V": 12.1, "PBE0-D3(BJ)": 11.9, "r²SCAN-D4": 11.6, "LC-ωPBE-D3(BJ)": 12.5, "CCSD(T)": 14.3}, "agreement": "The 5 methods agree in sign, and span 2.7, or 22% of ωB97M-V's value. They share the structures and the model of the water, whose errors aren't in that spread.", "in_another_continuum": {"ωB97M-V in C-PCM": 18.0}}], "free_energy's_parts_kJ_per_mol": {"ωB97M-V energy in a vacuum": -1163.9, "ωB97M-V SMD solvation": 1112.8, "B3LYP-D4 nuclear motion, with spin and symmetry": -17.8, "total with no outer waters": -68.9, "ωB97M-V change to the model with outer waters": 25.1, "total with 12 outer waters": -43.9}, "species": [{"species": "[Ga(H₂O)₆]³⁺", "spin": "singlet", "coordination_number": 6, "shape": "octahedral", "bonds_to_the_centre": [{"donor": "H₂O", "B3LYP-D4_lengths_Å": [1.991, 1.992, 1.993, 1.997, 1.997, 1.997], "ωB97M-V_bond_orders": [0.4, 0.4, 0.4, 0.41, 0.41, 0.41]}], "ωB97M-V_charges_e": {"Ga": 1.45, "H₂O, on average": 0.26}, "most_positive_proton": {"on": "O", "ωB97M-V_charge_e": 0.459, "B3LYP-D4_bond_length_Å": 0.974}, "ωB97M-V_levels_eV": {"highest filled": -13.334, "lowest empty": 0.024}, "ωB97M-V_dipole_D": 5.44, "ωB97M-V_SMD_solvation_energy_kJ_per_mol": -2002.0, "CCSD_T1_diagnostic": 0.0099, "B3LYP-D4_zero_point_energy_kJ_per_mol": 399.4, "symmetry_number": 24, "searched": {"relaxations by the learned potential": 264, "constitutions ranked by DFT": 7, "forms that DFT began to relax": 4}, "its_clusters_with_outer_waters": [{"hydrogen_bonds_given_to_the_outer_waters": 12, "hydrogen_bonds_taken_from_them": 1, "ωB97M-V_charge_on_them_e": 1.03, "B3LYP-D4_bonds_to_the_centre_Å": {"H₂O": [1.981, 1.985, 1.989, 1.994, 2.031, 2.034]}, "ωB97M-V_chemical_potential_less_that_with_no_outer_waters_kJ_per_mol": -91.6}, {"hydrogen_bonds_given_to_the_outer_waters": 12, "hydrogen_bonds_taken_from_them": 2, "ωB97M-V_charge_on_them_e": 1.04, "B3LYP-D4_bonds_to_the_centre_Å": {"H₂O": [1.981, 1.982, 1.991, 1.997, 2.013, 2.026]}, "ωB97M-V_chemical_potential_less_that_with_no_outer_waters_kJ_per_mol": -92.7}, {"hydrogen_bonds_given_to_the_outer_waters": 12, "hydrogen_bonds_taken_from_them": 1, "ωB97M-V_charge_on_them_e": 1.04, "B3LYP-D4_bonds_to_the_centre_Å": {"H₂O": [1.988, 1.988, 1.991, 1.993, 2.008, 2.031]}, "ωB97M-V_chemical_potential_less_that_with_no_outer_waters_kJ_per_mol": -103.5}]}, {"species": "C₂H₃O₃⁻", "spin": "singlet", "the_ligands'_movable_protons_are_on": {"alcohol O": 1}, "most_positive_proton": {"on": "O", "ωB97M-V_charge_e": 0.384, "B3LYP-D4_bond_length_Å": 0.979}, "ωB97M-V_most_negative_donor's_charge_e": -0.77, "ωB97M-V_levels_eV": {"highest filled": -9.663, "lowest empty": 1.121}, "ωB97M-V_dipole_D": 4.49, "ωB97M-V_SMD_solvation_energy_kJ_per_mol": -275.6, "CCSD_T1_diagnostic": 0.0161, "B3LYP-D4_zero_point_energy_kJ_per_mol": 140.9, "symmetry_number": 1, "searched": {"relaxations by the learned potential": 132, "constitutions ranked by DFT": 2, "forms that DFT began to relax": 1}, "its_clusters_with_outer_waters": [{"hydrogen_bonds_given_to_the_outer_waters": 0, "hydrogen_bonds_taken_from_them": 6, "ωB97M-V_charge_on_them_e": -0.37, "ωB97M-V_chemical_potential_less_that_with_no_outer_waters_kJ_per_mol": -4.8}, {"hydrogen_bonds_given_to_the_outer_waters": 1, "hydrogen_bonds_taken_from_them": 5, "ωB97M-V_charge_on_them_e": -0.29, "ωB97M-V_chemical_potential_less_that_with_no_outer_waters_kJ_per_mol": 5.3}, {"hydrogen_bonds_given_to_the_outer_waters": 1, "hydrogen_bonds_taken_from_them": 6, "ωB97M-V_charge_on_them_e": -0.34, "ωB97M-V_chemical_potential_less_that_with_no_outer_waters_kJ_per_mol": 8.6}]}, {"species": "[Ga(C₂H₃O₃)(H₂O)₄]²⁺", "spin": "singlet", "coordination_number": 6, "shape": "octahedral", "opposite_each_other": ["H₂O and H₂O", "H₂O and alcohol OH of C₂H₃O₃", "H₂O and carboxyl O of C₂H₃O₃"], "bonds_to_the_centre": [{"donor": "carboxyl O of C₂H₃O₃", "B3LYP-D4_lengths_Å": [1.92], "ωB97M-V_bond_orders": [0.49]}, {"donor": "alcohol OH of C₂H₃O₃", "B3LYP-D4_lengths_Å": [2.019], "ωB97M-V_bond_orders": [0.37]}, {"donor": "H₂O", "B3LYP-D4_lengths_Å": [1.986, 2.0, 2.018, 2.028], "ωB97M-V_bond_orders": [0.41, 0.4, 0.38, 0.38]}], "ωB97M-V_charges_e": {"Ga": 1.4, "C₂H₃O₃": -0.4, "H₂O, on average": 0.25}, "the_ligands'_movable_protons_are_on": {"alcohol O, bound to the centre": 1}, "most_positive_proton": {"on": "O", "ωB97M-V_charge_e": 0.46, "B3LYP-D4_bond_length_Å": 0.975}, "ωB97M-V_levels_eV": {"highest filled": -10.737, "lowest empty": 0.192}, "ωB97M-V_dipole_D": 23.13, "ωB97M-V_SMD_solvation_energy_kJ_per_mol": -1103.1, "CCSD_T1_diagnostic": 0.0132, "B3LYP-D4_zero_point_energy_kJ_per_mol": 415.5, "symmetry_number": 1, "searched": {"relaxations by the learned potential": 176, "constitutions ranked by DFT": 24, "forms that DFT began to relax": 9}, "B3LYP-D4_harmonic_wavenumbers_cm⁻¹": "38i 62 90 104 120 134 144 157 163 178 189 198 214 240 275 304 325 366 403 409 424 464 472 487 496 507 573 585 725 729 738 752 768 932 1005 1041 1196 1252 1339 1395 1435 1586 1589 1596 1604 1705 3089 3158 3706 3708 3716 3718 3740 3777 3782 3786 3788", "B3LYP-D4_atoms_Å": "Ga 0.000 0.000 0.000; O -1.284 -1.219 -0.971; C -2.315 -0.515 -1.689; C -2.284 0.953 -1.278; O -3.153 1.716 -1.687; O -1.306 1.315 -0.504; H -2.137 -0.587 -2.771; H -3.296 -0.946 -1.442; O 1.219 -1.532 0.412; O 1.107 1.340 0.959; O -0.954 -0.417 1.729; O 1.055 0.260 -1.713; H -0.943 -1.987 -1.461; H 1.322 -1.786 1.346; H 2.108 -1.523 0.015; H 1.032 2.261 0.649; H 2.058 1.147 1.052; H -0.450 -0.313 2.555; H -1.388 -1.288 1.773; H 1.977 0.563 -1.624; H 1.069 -0.496 -2.326", "its_clusters_with_outer_waters": [{"hydrogen_bonds_given_to_the_outer_waters": 9, "hydrogen_bonds_taken_from_them": 2, "ωB97M-V_charge_on_them_e": 0.78, "B3LYP-D4_bonds_to_the_centre_Å": {"carboxyl O of C₂H₃O₃": [1.956], "alcohol OH of C₂H₃O₃": [2.038], "H₂O": [1.956, 1.996, 2.002, 2.019]}, "ωB97M-V_chemical_potential_less_that_with_no_outer_waters_kJ_per_mol": -85.9}], "the_first_cluster's_B3LYP-D4_atoms_Å": "Ga 0.000 0.000 0.000; O -1.399 -0.919 -1.162; C -2.234 0.003 -1.865; C -1.995 1.418 -1.351; O -2.661 2.361 -1.803; O -1.090 1.560 -0.453; H -2.012 -0.022 -2.942; H -3.294 -0.254 -1.713; O 0.977 -1.674 0.267; O 1.207 1.172 1.085; O -1.152 -0.351 1.592; O 1.065 0.349 -1.679; H -1.011 -1.623 -1.789; H 0.813 -2.263 1.063; H 1.951 -1.716 0.050; H 1.077 2.141 0.862; H 2.180 1.000 0.935; H -0.708 -0.144 2.460; H -1.540 -1.275 1.655; H 1.683 1.129 -1.670; H 1.528 -0.409 -2.126; O -2.053 -2.824 1.832; H -1.156 -3.195 2.005; H -2.326 -3.198 0.980; O -1.327 4.612 -0.770; H -1.836 3.865 -1.167; H -1.229 5.262 -1.482; O 3.775 0.872 0.385; H 4.484 1.235 0.938; H 3.644 1.509 -0.357; O -0.721 2.154 5.473; H -1.203 2.887 5.058; H -0.064 2.586 6.042; O 2.681 2.485 -1.504; H 2.134 3.095 -0.951; H 2.960 2.984 -2.286; O -0.356 -2.652 -2.758; H -0.433 -3.555 -2.414; H 0.611 -2.459 -2.780; O 1.022 3.715 0.280; H 1.349 4.415 0.865; H 0.165 4.047 -0.101; O 2.264 -1.785 -2.773; H 2.787 -1.679 -3.582; H 2.904 -1.901 -2.032; O 3.550 -1.713 -0.382; H 4.145 -2.323 0.079; H 3.804 -0.797 -0.103; O 1.293 -2.012 4.532; H 1.016 -1.095 4.282; H 2.250 -1.960 4.679; O 0.333 0.386 3.680; H -0.020 1.063 4.309; H 0.863 0.866 3.015; O 0.592 -3.309 2.297; H 0.897 -2.894 3.152; H 1.061 -4.154 2.216"}], "run_times": ["a search by a learned potential (OrbMol-v2, with a cheap continuum), with single points by B3LYP-D4 in C-PCM water in PySCF, 3 runs (3 to 22 atoms): 18 to 231 s each on 8 vCPUs (AMD EPYC).", "relaxation of the likeliest forms by B3LYP-D4 in C-PCM water, in PySCF, 2 runs (19 to 24 atoms): 287 to 626 s each on 8 vCPUs (AMD EPYC).", "a search by a learned potential (OrbMol-v2, with a cheap continuum), with single points and forces by B3LYP-D4 in C-PCM water in PySCF, 2 runs (22 to 24 atoms): 124 to 708 s each on 8 vCPUs (AMD EPYC, Intel Xeon).", "relaxation of the likeliest forms by B3LYP-D4 in C-PCM water, in PySCF, 2 runs (3 to 8 atoms): 17 to 38 s each on 4 vCPUs (AMD EPYC).", "vibrations by B3LYP-D4 in C-PCM water, in PySCF, 2 runs (3 to 8 atoms): 5 to 54 s each on 4 vCPUs (AMD EPYC, Intel Xeon).", "def2-TZVPD single points in PySCF, in four functionals in SMD water, and in ωB97M-V also in C-PCM and a vacuum, 9 runs (3 to 24 atoms): 11 to 1,106 s each on 4 vCPUs (AMD EPYC, Intel Xeon).", "vibrations by B3LYP-D4 in C-PCM water, in PySCF, 2 runs (19 to 21 atoms): 291 to 489 s each on 16 vCPUs (AMD EPYC, Intel Xeon).", "a search of outer waters by a learned potential (OrbMol-v2, with a cheap continuum), 7 runs (44 to 57 atoms): 566 to 1,582 s each on 32 vCPUs (AMD EPYC, Intel Xeon).", "relaxation with outer waters by B3LYP-D4 in C-PCM water, in PySCF, 7 runs (44 to 57 atoms): 352 to 1,029 s each on 16 vCPUs (AMD EPYC, Intel Xeon).", "vibrations with outer waters by B3LYP-D4 in C-PCM water, in PySCF, 12 runs (44 to 57 atoms): 1,260 to 2,632 s each on 32 vCPUs (AMD EPYC, Intel Xeon).", "def2-TZVPD single points in PySCF, in three functionals in SMD water, 6 runs (44 to 55 atoms): 666 to 1,044 s each on 16 vCPUs (AMD EPYC).", "def2-TZVPD single points in PySCF, in three functionals in SMD water (57 atoms): 1,040 s on 32 vCPUs (AMD EPYC)."]}